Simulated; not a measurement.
{"material": "amorphous Si₆₈Al₃₂ oxynitride with 68% N", "nominal_atomic_percent": {"Al": 13.48, "N": 39.35, "O": 18.52, "Si": 28.65}, "how_its_cells_were_made": "The learned potential PET-MAD-S 1.6 cooled 6 melts of about 101 atoms (starting temperature 3600 to 4300 K) at 80 to 94 K/ps, with its pressure corrected to DFT's, to 45% of their starting temperature, and then to 300 K in a few ps. VASP, in r²SCAN+rVV10 without spin, then relaxed each glass's atoms and volume at 0 K. Springs kept the hot anions from pairing. So fast a quench leaves more disorder than a real glass has, and the composition may really crystallise or unmix.", "cell": "Number 3 of 6. One cell's values scatter about the glass's.", "atoms_in_the_cell": {"Al": 13, "N": 39, "O": 19, "Si": 29}, "structure": {"method": "A learned potential's quench, last relaxed in r²SCAN+rVV10 by our DFT code.", "cubic_cell_side_angstrom": 10.692, "positions_angstrom": {"Al": [[2.17, 2.99, 4.61], [5.16, 4.56, 0.34], [4.36, 3.64, 3.26], [6.48, 7.67, 8.41], [8.06, 8.15, 3.97], [7.92, 3.48, 9.88], [10.28, 6.76, 4.86], [7.89, 10.11, 7.85], [2.54, 4.46, 7.23], [5.72, 4.71, 7.71], [0.18, 1.85, 0.21], [0.58, 9.74, 0.62], [2.47, 10.43, 6.24]], "N": [[2.54, 9.74, 3.27], [3.79, 2.18, 10.03], [2.18, 8.61, 5.9], [6.73, 4.74, 6.05], [0.56, 0.62, 1.73], [1.12, 0.3, 7.42], [3.52, 4.82, 9.99], [10.52, 0.03, 9.89], [5.12, 6.25, 1.3], [6.65, 7.0, 3.78], [5.04, 2.57, 4.84], [1.36, 3.23, 0.45], [8.61, 1.05, 8.02], [7.84, 2.03, 5.64], [1.06, 7.23, 3.84], [1.72, 3.19, 8.39], [3.95, 7.8, 3.59], [1.41, 8.62, 8.59], [9.5, 5.18, 5.65], [2.63, 1.82, 6.06], [1.6, 4.43, 5.62], [10.48, 2.58, 6.52], [6.21, 8.29, 10.16], [9.13, 2.21, 10.49], [7.2, 3.98, 3.67], [5.26, 3.03, 1.64], [8.45, 3.83, 7.96], [5.23, 1.34, 7.63], [7.77, 10.01, 4.13], [6.08, 3.72, 9.39], [2.57, 3.73, 2.99], [7.4, 1.5, 2.84], [4.86, 5.22, 3.93], [3.54, 7.6, 10.02], [2.57, 6.24, 7.71], [6.35, 9.28, 7.5], [4.27, 3.62, 7.38], [8.04, 6.7, 7.68], [9.47, 9.18, 7.84]], "O": [[9.82, 1.02, 4.18], [0.13, 7.07, 6.78], [2.24, 9.87, 0.1], [3.87, 9.88, 8.62], [0.61, 5.54, 1.79], [1.54, 1.45, 3.79], [4.57, 8.97, 1.31], [4.21, 10.38, 6.06], [5.23, 6.3, 8.36], [7.79, 10.35, 9.83], [0.21, 8.2, 1.28], [7.24, 9.64, 1.58], [5.65, 0.53, 0.3], [3.4, 1.08, 1.79], [10.62, 3.17, 2.7], [9.0, 7.9, 5.46], [5.23, 10.42, 3.22], [7.54, 3.97, 0.91], [9.39, 7.07, 3.16]], "Si": [[6.66, 3.12, 5.07], [8.98, 0.81, 9.64], [2.13, 0.48, 2.54], [5.0, 10.29, 7.48], [2.79, 9.05, 9.53], [4.89, 2.59, 8.76], [2.37, 8.19, 4.24], [6.5, 5.42, 4.36], [3.57, 6.23, 9.06], [2.51, 3.41, 9.91], [4.89, 7.67, 0.38], [8.22, 0.95, 4.33], [0.25, 9.9, 8.37], [0.05, 1.61, 3.06], [1.29, 1.97, 7.26], [6.57, 9.81, 0.11], [4.53, 1.64, 0.77], [4.14, 9.29, 2.84], [5.04, 6.62, 3.03], [0.19, 7.03, 2.38], [8.27, 5.16, 6.9], [7.0, 3.11, 2.19], [1.25, 4.04, 1.97], [6.8, 10.56, 2.84], [0.03, 4.12, 5.94], [8.83, 2.38, 7.07], [1.67, 7.61, 7.21], [4.32, 2.14, 6.33], [9.29, 7.73, 7.09]]}}, "density": {"method": "The volume that VASP's r²SCAN+rVV10 gave after the learned potential's quench.", "known_error": "It was 4% from the measured density (root mean square) in 45 oxide glasses and dense films.", "g_per_cm3": 2.74}, "thermal_conductivity": {"method": "Calculated by the harmonic theory of Allen and Feldman, in r²SCAN+rVV10 without spin, by our plane-wave PAW DFT code. That relaxed the cell's atoms again at its volume, to 0.003 eV/Å, and found its force constants by perturbation theory, at 500 eV and Γ. They were interpolated to 4×4×4 wavevectors, with the long-ranged forces of the Born charges. A mode's diffusivity sums its couplings to the others by the heat flux, and we gave that sum's delta function a Gaussian's standard deviation of 1.7 meV, which is four spacings of the lower half of the modes. The modes have Bose–Einstein statistics, and the structure is frozen at every temperature. Anharmonicity, the long free paths of sound waves, any electrons' heat and a film's interfaces are left out.", "known_error": "It usually reads low, and it failed its check on films. For about 55 bulk oxide glasses at room temperature, it gave a median 0.8 of the measured value, and 0.65 to 1.1 for eight in ten. About a quarter of those were measured as diffusivities, which we multiplied by our own heat capacities. For 19 oxide and nitride films the median was 0.8 too, but that range was 0.5 to 1.6, and it predicted the changes between one laboratory's films no better than assuming none. In–Zn and In–Ga–Zn oxides read 0.45 to 0.75, and no oxide of Hf or Zr could be checked. Other temperatures are nearly unchecked, and the cold values can be much lower still, as Si₃N₄'s was at 100 K.", "cautions": ["Some of these results are doubtful; see the notes after them."], "at_300_k_w_per_m_k": 1.2, "along_x_y_and_z_at_300_k_w_per_m_k": [1.17, 1.33, 1.1], "by_temperature_w_per_m_k": {"100 K": 0.466, "150 K": 0.733, "200 K": 0.936, "250 K": 1.09, "300 K": 1.2, "400 K": 1.35, "500 K": 1.45, "600 K": 1.5}, "notes_on_the_results": {"cautions": ["In this cell, halving or doubling the Gaussian changes the value at 100 K by 15%."]}}, "dielectric_response": {"method": "Perturbation theory in r²SCAN+rVV10 by our DFT code, on a shifted 2×2×2 mesh, with the ions' part from the harmonic modes at Γ. One soft mode can dominate that part in a cell.", "known_error": "These weren't themselves checked against measurements. In 356 oxide cells both constants were a median 2% above those of a method in VASP, whose static constant erred by about 25% against measured oxides. That one was 1.6 to 1.8 times too high for five of nine films with much La or Zr, and only 0.4 to 0.6 of the four highest measured constants, those of Nb₂O₅, SrTa₂O₆, LaLuO₃ and a bismuth borate.", "electronic_dielectric_constant": 3.35, "static_dielectric_constant": 7.09, "mean_born_charges_e": {"Al": 2.74, "N": -2.28, "O": -1.94, "Si": 3.12}}, "run_times": ["r²SCAN+rVV10 relaxation, perturbation theory with a field and Allen–Feldman sums in our DFT code (100 atoms): 374 s on 16 vCPUs (AMD EPYC)."]}